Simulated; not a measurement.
{"formula": "K3PuSi2O7", "space_group": "Cmcm", "property": "band gap", "method": {"name": "HSE06, without phonons or spin–orbit coupling", "program": "dft", "known_error": "We have no test on such magnets, and in our tests on four magnetic dioxides of actinides HSE06 missed the measured gap by 0.3 eV on average."}, "notes": ["Spin–orbit coupling, which is left out, splits a partly filled f shell, and may change this gap markedly.", "The remaining notes are on the crystal's structure and ground state.", "A partly filled 5f shell has several states in r²SCAN, and a calculation can end in one that is up to 0.1 eV per atom above the lowest, with another gap and another ranking of the magnetic orders. An order of the 5f electrons can distort a crystal far more here than it really does: in our tests it strained a cubic one by 3.5%.", "r²SCAN puts the filled 5f levels of plutonium too high and the empty ones too low, so the real gap may be much wider than r²SCAN's, as it was by 1.5 to 2 eV in our tests of three dioxides.", "r²SCAN can choose the wrong magnetic order, or give one to a crystal that really has none."], "caution": "The crystal's structure or ground state is in some doubt; see the notes after the results.", "structure": {"cell": {"a": 5.856, "b": 10.134, "c": 14.24}, "sites": [["K", "4c", 0, 0.0259, 0.25], ["K", "8f", 0, 0.3248, 0.593], ["Pu", "4a", 0, 0, 0], ["Si", "8f", 0, 0.343, 0.1361], ["O", "4c", 0, 0.3085, 0.25], ["O", "8f", 0, 0.2008, 0.0832], ["O", "16h", 0.2276, 0.4264, 0.1097]], "relaxed_in": "r²SCAN", "starting_structure": "a guess, made by putting other elements into another crystal's structure, and relaxing or resizing it with learned potentials"}, "values": {"band_gap_eV": 2.82, "gap_type": "direct", "valence_top_at": "Γ", "conduction_bottom_at": "Γ", "least_direct_gap_eV": 2.82, "band_gap_with_spin_orbit_eV": null}, "ground_state": {"method": "r²SCAN", "program": "dft", "energy_above_hull_meV_per_atom": 0, "band_gap_eV": 1.13, "band_gap_with_spin_orbit_eV": 0.69, "magnetic_order": "ferromagnetic", "kind_of_order_is_decided_in_this_method": false}, "notes_on_the_results": {"notes": ["Both edges belong to the majority spin.", "HSE06 with spin–orbit coupling isn't set up here for magnets. The change that the coupling makes in r²SCAN would leave a gap of 2.38 eV, but what it does to this partly filled shell there needn't hold in HSE06.", "The remaining notes are on the crystal's structure and ground state.", "The crystal's relaxation began in space group P6_3/mmc with 26 atoms in the primitive cell, and didn't keep that symmetry.", "The ground state's moments on plutonium are the spins alone, without the orbital moments that spin–orbit coupling brings. The real moments on plutonium, and their order, may be quite different, or they may vanish.", "The magnetic order is undecided, since the lowest states are too close to rank with confidence."]}, "run_times": {"this_property": ["HSE06 single point with band energies, 2 runs (26 atoms, 24 k-points, bands at 3 k-points, spin-polarised): 9.7 to 14 min each on 16 vCPUs (Intel Xeon).", "PBEsol+U single point, 2 runs (26 atoms, 9 k-points, spin-polarised): 31 to 56 s each on 4 vCPUs (Intel Xeon).", "PBEsol+U search for the lowest filling of the orbitals (26 atoms, 9 k-points, spin-polarised, light settings): 2.5 min on 4 vCPUs (Intel Xeon).", "Together these used 6.6 vCPU-hours."]}}